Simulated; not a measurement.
{"formula": "YCoNiB2", "space_group": "I-4m2", "property": "plasma frequency and Fermi velocity", "method": {"name": "r²SCAN", "program": "The DFT code and BoltzTraP2 26.3.1", "known_error": "In our tests on 28 metals, its plasma frequencies missed the measured ones by 13% in the median and were mostly too high, most of all in the magnets Fe and FeSn, at 1.7 and 2.6 times the measured."}, "notes": ["BoltzTraP2 interpolated the bands from 338 irreducible k-points. The sums over the Fermi surface are at 300 K, without spin–orbit coupling. The plasma frequency is Drude's, unscreened. All electrons are taken to have one mean free path λ, which isn't calculated. Correlations that make electrons heavier are left out.", "The remaining notes are on the crystal's structure and ground state.", "r²SCAN puts the magnetic metals Cr, Fe and Co too low in energy beside many of their compounds, so one that has been made can seem unstable, most of all where that element is among its competing phases."], "values": {"plasma_frequency_eV": 4.51, "rms_fermi_velocity_1e5_m_per_s": 4.6, "resistivity_times_mean_free_path_1e-16_ohm_m2": 12.5, "lowest_plasma_frequency_eV": 4.19, "highest_plasma_frequency_eV": 5.09, "resistivity_times_mean_free_path_along_best_axis_1e-16_ohm_m2": 11.0, "resistivity_times_mean_free_path_along_worst_axis_1e-16_ohm_m2": 13.5}, "structure": {"cell": {"a": 3.482, "c": 9.659}, "sites": [["Y", "2a", 0, 0, 0], ["Co", "2c", 0, 0.5, 0.25], ["Ni", "2d", 0, 0.5, 0.75], ["B", "4e", 0, 0, 0.3548]], "relaxed_in": "r²SCAN", "starting_structure": "a calculated one from the Alexandria database"}, "ground_state": {"method": "r²SCAN", "program": "dft", "energy_above_hull_meV_per_atom": 50, "magnetic_order": "none"}, "notes_on_the_results": {"notes": ["The plasma frequency is 4.19 eV in the ab plane and 5.09 along c, with a root mean square of 4.51. On their own k-mesh, these sums have 0.43 states per eV and atom at the Fermi level.", "The resistivity times λ is 13.5 × 10⁻¹⁶ Ω m² in the ab plane and 11.0 along c, with a harmonic mean of 12.5."]}, "run_times": {"this_property": ["r²SCAN single point with band energies, 3 runs (5 atoms, 800 k-points): from 7 s (bands at 117 k-points) to 18 s (bands at 320 k-points) on 4 vCPUs, summing to 36 s.", "BoltzTraP2, band interpolation and Boltzmann transport, 2 runs (5 atoms, 5 bands): 6 s (117 irreducible k-points) and 9 s (338 irreducible k-points) on 4 vCPUs (Intel Xeon).", "Together these used 3.4 vCPU-minutes."]}}